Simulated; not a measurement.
{"formula": "CuAlTeS", "space_group": "Cc", "property": "quasiparticle band gap", "method": {"name": "G₀W₀ from r²SCAN with the DFT code's correction for the incomplete basis, without phonons or spin–orbit coupling, but for the values that name the coupling", "program": "The DFT code, with the basis correction from", "known_error": "In our tests on 40 compounds of Cu, G₀W₀ from r²SCAN with the basis correction and the self-energy's diagonal alone missed 26 measured band gaps by 0.3 eV on average (by 14% in the median) and by 0.8 at worst, and was too wide in 6 and too narrow in 20. It lay from 0.19 eV below to 0.78 eV above the 14 measured optical gaps, which excitons can lower, and differed from them by 7% in the median. Spin–orbit coupling was included in those tests."}, "notes": ["For the gap with spin–orbit coupling, each band edge is moved as the coupling moves it in r²SCAN."], "structure": {"cell": {"a": 8.003, "b": 8.001, "c": 6.83, "beta": 124.73}, "sites": [["Cu", "4a", 0, 0.1511, 0], ["Al", "4a", 0.0449, 0.3941, 0.4986], ["Te", "4a", 0.148, 0.121, 0.7497], ["S", "4a", 0.15, 0.3788, 0.249]], "relaxed_in": "r²SCAN", "starting_structure": "a calculated one from the Open Quantum Materials Database"}, "values": {"band_gap_eV": 2.66, "gap_type": "direct", "valence_top_at": "Γ", "conduction_bottom_at": "Γ", "least_direct_gap_eV": 2.66, "numerical_error_eV": 0.25, "quasiparticle_weight_at_valence_top": 0.73, "quasiparticle_weight_at_conduction_bottom": 0.79, "gap_between_the_same_states_in_r²SCAN_eV": 1.82, "gap_between_the_same_states_with_bare_exchange_eV": 10.5, "band_gap_with_spin_orbit_eV": 2.63, "least_direct_gap_with_spin_orbit_eV": 2.63}, "ground_state": {"method": "r²SCAN", "program": "dft", "energy_above_hull_meV_per_atom": 45, "band_gap_eV": 1.82, "band_gap_with_spin_orbit_eV": 1.8, "magnetic_order": "none"}, "notes_on_the_results": {"notes": ["On 32 k-points, with the screening and the empty bands cut off at 100 eV, G₀W₀'s gap is an unconverged 2.21 eV between the final edge states. Extrapolating the mesh, from 16 and 32 points, changes that by +0.06 eV. The DFT code's own correction for the incomplete basis, taken from two further runs on that finer mesh, one without it and one with it and with the program's own choice of bands and screening cutoff, changes it by +0.39 eV. The numerical error is about ±0.25 eV, mostly from the basis. The basis's share of that error isn't measured for this crystal, but is taken as 40% of the correction, and at least 0.25 eV.", "The compact d levels of Cu converge very slowly with the basis in GW, so where they form a band edge, the gap rests on the DFT code's correction for that basis, and may be off by a few tenths of an eV.", "As is usual, this G₀W₀ takes only the self-energy's diagonal, and linearises the quasiparticle equation. The weights Z are from the runs without the basis correction.", "The DFT code gives the quasiparticle levels and their correction for the basis, and our own scripts extrapolate them in k-points and interpolate them onto a denser mesh of k-points."]}, "run_times": {"this_property": ["G₀W₀@r²SCAN quasiparticle energies with their ground state, 2 runs (8 atoms, 452 bands, 100 eV screening cutoff): 16 s (16 k-points) and 53 s (32 k-points) on 4 vCPUs (AMD EPYC).", "r²SCAN single point with band energies (8 atoms, 60 k-points, bands at 8 k-points): 10 s on 4 vCPUs (AMD EPYC).", "G₀W₀@r²SCAN quasiparticle energies without the basis correction, with their ground state (8 atoms, 32 k-points, 452 bands, 100 eV screening cutoff): 41 s on 4 vCPUs (Intel Xeon).", "G₀W₀@r²SCAN quasiparticle energies with the basis correction, with their ground state (8 atoms, 32 k-points, 285 bands, 101 eV screening cutoff): 38 s on 4 vCPUs (Intel Xeon).", "r²SCAN+SOC single point with band energies (8 atoms, 60 k-points, with a search for the band edges over many further k-points): 13 s on 16 vCPUs (AMD EPYC).", "Together these used 14 vCPU-minutes."]}}